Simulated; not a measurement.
{"formula": "Ag2PdO2", "space_group": "Immm", "property": "the gap in a hybrid whose share of exact exchange follows the crystal's screening", "method": {"name": "a dielectric-dependent hybrid, starting from the crystal as relaxed in r²SCAN", "program": "dft", "run_in": "DD-r²SCANH with spin–orbit coupling", "in_general": "DD-r²SCANH is r²SCAN with a share 1/ε∞ of exact exchange at every range. Elements beyond Ni bring spin–orbit coupling, except beside some lanthanides. Zero-point motion, narrowing wide gaps by up to 1 eV, is omitted. Allowing for both, over 39 solids (Riemelmoser et al., 2026, Nat. Commun. 17, 8323) its mean error was 0.1 eV for gaps under 4.5 eV and 0.4 above. HSE06 rivals it only below 2 eV. The DFT code gives the permittivity and the levels, and our own scripts find the band edges among them.", "caveats": ["This hybrid has no fitted number, but its authors chose r²SCAN as its base by agreement with measured band gaps, and this crystal may have been among those compared."]}, "notes": ["The DFT code calculated the crystal as relaxed in r²SCAN, with no atom moved, in the dielectric-dependent hybrid DD-r²SCANH, which here is r²SCAN with 10.2% exact exchange at every range."], "values": {"band_gap_by_DD-r²SCANH_in_eV": 0.96, "excess_of_the_least_direct_gap_over_the_band_gap_by_DD-r²SCANH_in_eV": 1.03, "electronic_permittivity_by_r²SCAN": 9.85}, "structure": {"cell": {"a": 3.01, "b": 4.554, "c": 9.938}, "sites": [["Ag", "4i", 0, 0, 0.3576], ["Pd", "2a", 0, 0, 0], ["O", "4j", 0.5, 0, 0.1392]], "relaxed_in": "r²SCAN", "starting_structure": "a measured one from the Crystallography Open Database"}, "notes_on_the_results": {"notes": ["That share is the inverse of the electronic permittivity, which by perturbation theory in r²SCAN is 9.85, the mean of the principal values 9.17, 9.60 and 10.77.", "Band gap in DD-r²SCANH, with spin–orbit coupling: 0.96 eV, indirect, from the zone-boundary point k = (0.5, 0.5, 0.5) to Γ. The least direct gap is 1.99 eV, at Γ. Without the coupling the band gap is 0.97 eV. Here k is in the reciprocal axes of the conventional cell."]}, "run_times": {"this_calculation": ["r²SCAN DFPT permittivity and Born charges with their ground state (5 atoms, 320 k-points, 1,152-point k-mesh for the field's response in a reduced basis): 97 s on 16 vCPUs (AMD EPYC).", "r²SCAN-based global hybrid single point, 2 runs (5 atoms, 243 k-points): 10 to 23 s each on 16 vCPUs (AMD EPYC).", "r²SCAN-based global hybrid single point with band energies (5 atoms, 243 k-points, bands at 7 k-points): 75 s on 16 vCPUs (Intel Xeon).", "r²SCAN+SOC single point with band energies (5 atoms, 200 k-points, with a search for the band edges over many further k-points): 15 s on 16 vCPUs (AMD EPYC).", "r²SCAN-based global hybrid+SOC single point (5 atoms, 243 k-points): 44 s on 16 vCPUs (AMD EPYC).", "r²SCAN-based global hybrid+SOC single point with band energies (5 atoms, 243 k-points, bands at 1 k-point): 3.8 min on 16 vCPUs (AMD EPYC).", "Together these used 2.2 vCPU-hours."]}}